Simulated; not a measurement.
{"film": "amorphous In–Ga–Mg oxide (In:Ga:Mg = 1:1:1)", "atoms_in_a_cell": {"In": 22, "Ga": 22, "Mg": 22, "O": 88}, "method": "Plane-wave PAW calculations in our DFT code, on periodic amorphous cells of 52 to 72 metal atoms, which a learned potential quenched and r²SCAN relaxed. The other methods are single points there, and the nuclei are at rest. DD-PBE0 has 1/ε∞ of exact exchange, and HISS is a double range-separated hybrid. DD-RSH-CAM has Thomas and Fermi's range here, counting any filled outer d shells, which isn't fitted to ε(q) as the published method's is. In the gaps that share is 0.3 and that range 1.25 Å⁻¹, while for ε∞ DD-PBE0's share is 1.11 over r²SCAN's ε∞ of the cell. The structures are from the one k-point (¼, ¼, ¼), and the levels and masses from a 2×2×2 mesh that includes Γ. Permittivities are by perturbation theory, with the field on a shifted 2×2×2 mesh in r²SCAN, and at that one k-point in DD-PBE0, which lowered a hybrid's ε∞ by 1% in a cell of InGaZnO₄. The middle of the smooth cutoff is at 540 eV, or 510 in the hybrids and 570 in TASK, and the ageing's trials were at 330.", "film's_making": "The film is modelled by 6 cubic and periodic cells of 154 atoms, with no surface and no hydrogen of their own. They're fully oxidised (In at +3, Ga at +3, Mg at +2), so no cation dopes them, and they have no carriers. A learned potential cooled each from a melt, at 30 K/ps from 1,900 to 700 K, at no pressure. Its cations began mixed at random, and cells so small can't show whether they would separate. r²SCAN relaxed the cells to zero pressure, though a cube keeps a shear stress, mostly of 1 to 2 GPa, and aged them: it put a vacancy (neutral, and +2) or a proton at each O, or a hydride beside each metal atom, relaxed, undid that and relaxed again, and kept forms that were over 0.04 eV lower with no O–O or metal–metal bond. A wider search can still find lower ones. A sputtered or ALD film isn't made so, and its structure may differ.", "definitions": "The gap is from the highest filled level to the lowest empty one. The former is a localised tail state, so it isn't a Tauc gap. An edge's zero is the electrostatic potential within 0.5 Å of the O nuclei, less the free atom's, as a mean. It depends on the PAW datasets, so only changes between films in one method mean anything. Those aren't band offsets, since the zero moves with O's neighbours, as a core level does. The mass is the mean of three at the conduction band's minimum, with no carriers. The ions' part is harmonic and at fixed strain, and one soft mode can raise it greatly, so a film's is its cells' median. A metal atom is bonded to each O within 2.65 Å for In, 2.4 Å for Ga and 2.65 Å for Mg. The number of atoms that a state is spread over is the inverse of the sum of their shares' squares. Bragg strength is the mean of the three largest |⟨exp(ik·r)⟩|², and crystal-like atoms are counted by Steinhardt's q₆, each for the more ordered of the cations and the anions. A cell that passed 0.35 or 25% was dropped.", "known_errors": "The following tests are of the same methods in amorphous In–Ga–Zn oxides, and not in this film. In one cell of InGaZnO₄, Γ alone gave gaps within 0.05 eV (1.1%) of this mesh's in r²SCAN, TASK, HSE06, PBE0, DD-RSH-CAM and G₀W₀, and finer meshes raised r²SCAN's ε∞ by 0.4%. G₀W₀'s gap there, at Γ, was 21% wider from HSE06 than from r²SCAN. Before any ageing, eight cells of InGaZnO₄ that were three times as large had mean gaps at Γ 11 ± 4% narrower in r²SCAN and 7 ± 2% in HSE06 than eight of 168 atoms (with standard errors). So the gap isn't converged in size, probably since a larger cell holds a deeper tail state. In r²SCAN those cells were 1.3 ± 0.8% denser, and their mean bonds 0.1 to 0.2% longer. For ten cells drawn at random across the films, r²SCAN in VASP (at 600 eV, with its own PAW datasets) gave gaps at Γ 1.2 to 2.7% narrower than our DFT code's, and pressures of 0.8 to 1.1 GPa, which our DFT code's stiffnesses turn into 0.8 to 1.2% more volume. With harder datasets, at 750 eV and Γ alone, one of them had −0.6 GPa.", "lab_check": "Measured amorphous oxides with Sn, Si or Mg were compared with the nearest of our films, or with a mean of two. Films with W, Al, Hf or any other added cation weren't checked, nor were any masses, edges or permittivities. Four densities, of In–Si and In–Sn oxides, were 7.2% off in r²SCAN (root mean square), and their changes by 60% of the measured ones, which misses our bars of 5 and 50%. In–Si's three were 5 to 9% too high and In–Sn's 4% too low, but they were measured in different ways. With no bar set, ours were 16 and 21% denser than an ALD Sn–Zn oxide and SnO₂ from solution. The peaks of nine In–O, Sn–O and Zn–O bond lengths were 0.8% off (root mean square), within our bar of 2%. Against six measured gaps of oxides with Sn or Mg, HSE06's were 17 to 45% too narrow (31% on average), which misses our bar of 15%, r²SCAN's 63% and TASK's 36%, while DD-RSH-CAM's were on average 18% too wide. HISS's and DD-PBE0's were 12 and 15% off, either way (root mean squares). No method gave the changes from film to film better than guessing none, though the papers' ways of reading a gap differ by about as much as their films do. A measured gap is an extrapolated onset, which leaves out the tail states that set these.", "network_in_r²SCAN": {"percent_of_atoms_by_their_number_of_bonds": {"In": {"4": 4, "5": 52, "6": 43, "7": 1}, "Ga": {"4": 72, "5": 23, "6": 5}, "Mg": {"4": 21, "5": 61, "6": 18}, "O": {"3": 35, "4": 62, "5": 3}}, "bonds'_quartiles_Å": {"In–O": [2.103, 2.154, 2.224], "Ga–O": [1.839, 1.866, 1.91], "Mg–O": [1.998, 2.051, 2.128]}, "percent_of_linked_polyhedra_that_share": {"a corner": 75, "an edge": 24, "a face": 1}, "radius_of_a_cell's_widest_void_to_the_nuclei_Å": 2.5, "Bragg_strength": 0.19, "percent_of_crystal-like_atoms": 4, "mean_Bader_charges_e": {"In": 1.92, "Ga": 1.93, "Mg": 1.75, "O": -1.4}}, "edge_states_in_HSE06": {"highest_filled": {"atoms_that_it_is_spread_over": 5, "percent_on": {"In": 3, "Ga": 1, "Mg": 2, "O": 95}}, "lowest_empty": {"atoms_that_it_is_spread_over": 125, "percent_on": {"In": 25, "Ga": 12, "Mg": 9, "O": 54}}}, "warnings_on_these_values": ["permittivities: soft_polar_mode (in 5 of 6 cells)", "DD-PBE0's ε∞: coarse_field_mesh (in 6 of 6 cells)"], "values": {"gap, in eV": {"mean": {"r²SCAN": 1.91, "TASK": 2.98, "HSE06": 2.93, "HISS": 3.87, "DD-PBE0": 4.11, "DD-RSH-CAM": 4.8}, "standard_deviation_over_cells": {"r²SCAN": 0.12, "TASK": 0.14, "HSE06": 0.11, "HISS": 0.11, "DD-PBE0": 0.11, "DD-RSH-CAM": 0.1}}, "valence edge against a reference at the O atoms, in eV": {"mean": {"r²SCAN": -10.52, "TASK": -11.09, "HSE06": -11.26, "HISS": -12.31, "DD-PBE0": -12.03, "DD-RSH-CAM": -12.75}, "standard_deviation_over_cells": {"r²SCAN": 0.11, "TASK": 0.13, "HSE06": 0.1, "HISS": 0.09, "DD-PBE0": 0.09, "DD-RSH-CAM": 0.08}}, "conduction edge against a reference at the O atoms, in eV": {"mean": {"r²SCAN": -8.6, "TASK": -8.1, "HSE06": -8.33, "HISS": -8.45, "DD-PBE0": -7.92, "DD-RSH-CAM": -7.95}, "standard_deviation_over_cells": {"r²SCAN": 0.03, "TASK": 0.03, "HSE06": 0.03, "HISS": 0.04, "DD-PBE0": 0.03, "DD-RSH-CAM": 0.03}}, "electron's effective mass, in m₀": {"mean": {"r²SCAN": 0.287, "TASK": 0.357, "HSE06": 0.301}, "standard_deviation_over_cells": {"r²SCAN": 0.006, "TASK": 0.01, "HSE06": 0.006}}, "optical permittivity ε∞": {"mean": {"r²SCAN": 3.67, "DD-PBE0": 3.33}, "standard_deviation_over_cells": {"r²SCAN": 0.05, "DD-PBE0": 0.05}}, "ions' part of the static permittivity": {"median": {"r²SCAN": 8.7}, "standard_deviation_over_cells": {"r²SCAN": 0.6}}, "density, in g/cm³": {"mean": {"r²SCAN": 5.2}, "standard_deviation_over_cells": {"r²SCAN": 0.08}}, "mean In–O bond, in Å": {"mean": {"r²SCAN": 2.179}, "standard_deviation_over_cells": {"r²SCAN": 0.009}}, "mean Ga–O bond, in Å": {"mean": {"r²SCAN": 1.889}, "standard_deviation_over_cells": {"r²SCAN": 0.014}}, "mean Mg–O bond, in Å": {"mean": {"r²SCAN": 2.083}, "standard_deviation_over_cells": {"r²SCAN": 0.012}}, "mean number of bonds of In": {"mean": {"r²SCAN": 5.41}, "standard_deviation_over_cells": {"r²SCAN": 0.1}}, "mean number of bonds of Ga": {"mean": {"r²SCAN": 4.33}, "standard_deviation_over_cells": {"r²SCAN": 0.12}}, "mean number of bonds of Mg": {"mean": {"r²SCAN": 4.97}, "standard_deviation_over_cells": {"r²SCAN": 0.16}}, "mean number of bonds of O": {"mean": {"r²SCAN": 3.68}, "standard_deviation_over_cells": {"r²SCAN": 0.06}}}, "ageing_in_r²SCAN": {"trials": 4188, "distinct_lower_forms_found,_summed_over_their_rounds": 34, "lower_forms_taken": 11, "each_cell's_fall_in_energy_eV": [0.53, 0.1, 1.89, 0.0, 0.71, 0.21], "like_trials_afterwards_at_random_sites": 144, "falls_of_over_0.04_eV_in_those": []}, "note_on_the_runs": "A run of the ageing, or of its test, holds up to about 50 relaxations, of which only the longest gives the steps and atoms below. A figure in a warning there is one run's.", "run_times": ["anneals by molecular dynamics, and relaxations with a learned potential, and not DFT, 3 runs (154 atoms): 44 to 346 s each on one shared H100.", "r²SCAN relaxation of the atoms and the volume, in our DFT code, 16 runs (154 atoms): 52 to 928 s each on 16 vCPUs (AMD EPYC, AMD EPYC 9755, Intel Xeon).", "rough r²SCAN relaxations that age the cell, in our DFT code, 1400 runs (153 to 155 atoms): 83 to 2,302 s each on 8 vCPUs (AMD EPYC, Intel Xeon).", "r²SCAN relaxations of the ageing's lower forms, in our DFT code, 10 runs (154 atoms): 29 to 203 s each on 16 vCPUs (AMD EPYC, Intel Xeon).", "permittivities by perturbation theory, in r²SCAN and then DD-PBE0, in our DFT code, 6 runs (154 atoms): 67 to 83 s each on one H100.", "single points in r²SCAN, TASK, HSE06, HISS, DD-PBE0, DD-RSH-CAM, with the search for lower states, in our DFT code, 6 runs (154 atoms): 141 to 177 s each on one H100.", "effective masses by perturbation theory, in r²SCAN, TASK and HSE06, in our DFT code, 6 runs (154 atoms): 20 to 32 s each on one H100.", "r²SCAN relaxations that test the cell's ageing, in our DFT code, 6 runs (153 to 155 atoms): 1,170 to 6,374 s each on 16 vCPUs (AMD EPYC, Intel Xeon)."]}